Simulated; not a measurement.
{"formula": "Rb2LiGaF6", "space_group": "R-3m", "property": "effective masses", "method": {"name": "r²SCAN without spin–orbit coupling or phonons, as the bare bands' conductivity masses, averaged over each edge's carriers at 300 K", "program": "The DFT code and BoltzTraP2 26.3.1", "known_error": "We have no test on bands as narrow as its holes', whose masses depend strongly on the functional, and whose real carriers often hop as small polarons, while in our tests the electrons' masses of 12 semiconductors were 8% off HSE06's."}, "notes": ["A carrier's mass is the harmonic mean over directions.", "The distance to the next band is the least at one k-point, among the states within 0.1 eV of the edge.", "Values are capped at 50 mₑ. A heavier mass is only rough, and the interpolation's noise can make it far too light.", "The remaining notes are on the crystal's structure and ground state.", "The gap of a halide in r²SCAN is typically 25 to 35% too narrow, by our tests."], "values": {"electron_mass_mₑ": 0.61, "electron_density_of_states_mass_mₑ": 0.6, "effective_density_of_conduction_states_at_300_K_per_cm3": 1.2e+19, "conduction_bottom_at": "Γ", "distance_to_the_next_conduction_band_eV": 1.2, "hole_mass_mₑ": 12, "hole_masses_by_direction_mₑ": {"in the ab plane": 8.5, "along c": "over 50"}, "hole_density_of_states_mass_mₑ": 12, "effective_density_of_valence_states_at_300_K_per_cm3": 1e+21, "valence_top_at": "Γ", "distance_to_the_next_valence_band_eV": 0.02}, "structure": {"cell": {"a": 5.839, "c": 28.397}, "sites": [["Rb", "6c", 0, 0, 0.1275], ["Rb", "6c", 0, 0, 0.2833], ["Li", "6c", 0, 0, 0.4039], ["Ga", "3a", 0, 0, 0], ["Ga", "3b", 0, 0, 0.5], ["F", "18h", 0.1481, 0.8519, 0.4593], ["F", "18h", 0.1559, 0.8441, 0.0381]], "relaxed_in": "r²SCAN", "starting_structure": "a measured one from the Crystallography Open Database"}, "ground_state": {"method": "r²SCAN", "program": "dft", "energy_above_hull_meV_per_atom": 0, "magnetic_order": "none"}, "notes_on_the_results": {"notes": ["Holes, whose edge lies at Γ: 8.51 mₑ in the ab plane and 67 along c, with a harmonic mean of 12.0. Their density-of-states mass, with all bands and valleys, is 11.9 mₑ. At the edge's own wavevector, the next band lies 0.06 eV lower. Among the states within 0.1 eV of the edge, that vertical distance falls to about 0.02 eV."]}, "run_times": {"this_property": ["r²SCAN single point with band energies (20 atoms, 32 k-points, bands at 28 k-points): 15 s on 4 vCPUs (AMD EPYC).", "r²SCAN single point with band energies, 4 runs (20 atoms, 32 k-points): from 9 s (bands at 53 k-points) to 23 s (bands at 320 k-points) on 16 vCPUs (AMD EPYC), summing to 59 s.", "BoltzTraP2, band interpolation and Boltzmann transport (20 atoms, 13 bands, 202 irreducible k-points): 7 s on 4 vCPUs (AMD EPYC).", "Together these used 17 vCPU-minutes."]}}